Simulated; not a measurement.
{"formula": "CoPd2Se2", "space_group": "Ibam", "property": "electric field gradients and quadrupole couplings", "method": {"name": "r²SCAN", "program": "dft", "known_error": "In our tests on 74 crystals, none a known magnet or with a U, 83 quadrupole couplings lay typically 10% from the measured ones, but small ones can be far off, and in four salts with nearly degenerate d orbitals Fe's Mössbauer splittings were mostly 1.6 to 3 times too large."}, "notes": ["The gradients are for atoms at rest. Vzz is the tensor's principal value of largest size. A coupling is the size of eQVzz/h, for the isotope's tabulated quadrupole moment Q (Stone, IAEA, INDC(NDS)-0833, 2021).", "The remaining notes are on the crystal's structure and ground state.", "r²SCAN can give a metal moments that are too large, or that the real one lacks, and can choose the wrong order.", "r²SCAN puts the magnetic metals Cr, Fe and Co too low in energy beside many of their compounds, so this crystal's energy above the hull may be too high."], "caution": "Some of these results are doubtful; see the notes after them.", "structure": {"cell": {"a": 6.036, "b": 10.611, "c": 5}, "sites": [["Co", "4a", 0, 0, 0.25], ["Pd", "8j", 0.122, 0.3868, 0], ["Se", "8j", 0.2122, 0.141, 0]], "relaxed_in": "r²SCAN", "starting_structure": "a calculated one from the Materials Project"}, "values": {"sites": {"Co": {"Vzz_1e21_V_per_m2": 2.59, "asymmetry": 0.05, "Vzz_axis": "at 65° to its shortest bond (to Se)", "isotope": "59Co", "quadrupole_coupling_size_MHz": 26.4, "highest_NQR_line_MHz": 5.65}, "Pd": {"Vzz_1e21_V_per_m2": null}, "Se": {"Vzz_1e21_V_per_m2": -6.27, "asymmetry": 0.07}}}, "ground_state": {"method": "r²SCAN", "program": "dft", "energy_above_hull_meV_per_atom": 62, "magnetic_order": "antiferromagnetic"}, "notes_on_the_results": {"notes": ["In 10²¹ V/m², Vzz comes out as −3.68 (asymmetry 0.14) at Pd. That isn't given as a value, since it's what is left of large parts that cancel, on which our codes have disagreed.", "By Löwdin's projections, Co's d orbitals hold 7.93 electrons, and dxy + dx²−y² − (dxz + dyz)/2 − dz² is +0.06, with z along the axis of Vzz. These counts move charge from anions to cations, so they compare only between sites with like neighbours, and to about 0.03 electron. A positive imbalance makes Vzz more positive, but uneven p orbitals, which aren't counted, often outweigh it.", "At Se, a coarser mesh of k-points may change the gradient by up to a quarter, or by 0.04 × 10²¹ V/m² where it is small.", "The gradients are those of the magnetic state, whose order, uneven filling of the orbitals or slight distortion can give a site a gradient or an asymmetry that the structure's symmetry forbids. Where it makes a site's atoms differ, the largest is given. Vzz runs from −6.27 to −4.49 at Se. An NQR line leaves out the hyperfine field of that order, which would split it.", "The remaining notes are on the crystal's structure and ground state.", "A non-collinear magnetic order, of which none was calculated, is likely to be lower.", "In its magnetic order, a distortion shifts atoms by up to 0.01 Å, which is averaged out in the structure that is given."]}, "run_times": {"this_property": ["r²SCAN single point with electric field gradients, 2 runs (20 atoms, spin-polarised): 2.3 min (320 k-points) and 18 min (640 k-points) on 16 vCPUs (AMD EPYC).", "r²SCAN single point (20 atoms, 300 k-points, spin-polarised): 2.8 min on 16 vCPUs (AMD EPYC).", "Together these used 6.1 vCPU-hours."]}}